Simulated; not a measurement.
{"formula": "ScZrAuZn", "space_group": "Pmm2", "property": "magnetic moments under pressure", "method": {"name": "r²SCAN, from cells of slightly less and more volume with the shape and atoms relaxed, at 0 K", "program": "dft", "known_error": "In our tests of r²SCAN on three strongly magnetic metals, the net moment's fall with pressure was within 12% of the measured one in two of them, but three times too small in YFe₂, and in 29 crystals whose d ln m/d ln V was 1 or more, another meta-GGA found no magnetic order in half, and typically differed by a factor of two in the rest."}, "notes": ["The values leave out spin–orbit coupling.", "The remaining notes are on the crystal's structure and ground state.", "r²SCAN can give a metal moments that are too large, or that the real one lacks, and can choose the wrong order."], "caution": "The crystal's structure or ground state is in some doubt; see the notes after the results.", "values": {"log_moment_slope_with_log_volume": 2.47, "hydrostatic_bulk_modulus_GPa": 107}, "structure": {"cell": {"a": 3.343, "b": 6.745, "c": 6.742}, "sites": [["Sc", "2g", 0, 0.2409, 0], ["Zr", "2g", 0, 0.2663, 0.4891], ["Au", "1c", 0.5, 0, 0.7386], ["Au", "1d", 0.5, 0.5, 0.7869], ["Zn", "1c", 0.5, 0, 0.2603], ["Zn", "1d", 0.5, 0.5, 0.2239]], "relaxed_in": "r²SCAN", "starting_structure": "a calculated one from the Alexandria database"}, "ground_state": {"method": "r²SCAN", "program": "dft", "energy_above_hull_meV_per_atom": 69, "magnetic_order": "antiferromagnetic", "kind_of_order_is_decided_in_this_method": false}, "notes_on_the_results": {"notes": ["With 2% less and more volume (steps of 0.02 in ln V), and the shape and atoms relaxed, in the same magnetic order, the pressure changes by +2.23 and −2.04 GPa, which is a bulk modulus of 107 GPa. Each 1% of volume changes a by 0.32%, b by 0.38% and c by 0.30%.", "The integral of the spin density's size, which is 0.23 μB per atom, changes by −5.18% when squeezed and by +4.69% when stretched, so d ln m/d ln V is 2.47.", "The remaining notes are on the crystal's structure and ground state.", "The crystal's relaxation began in space group P4mm with 4 atoms in the primitive cell, and didn't keep that symmetry.", "The magnetic order is undecided, since the lowest states are too close to rank with confidence."]}, "run_times": {"this_property": ["r²SCAN relaxation in a fixed cell, 8 runs (16 atoms, 288 k-points, spin-polarised): from 57 s (2 steps) to 4.5 min (3 steps) on 16 vCPUs, summing to 20 min."]}}